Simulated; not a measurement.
{"formula": "Ti6IrAu", "space_group": "Pm-3", "property": "orbital make-up of the electronic states", "method": {"name": "r²SCAN, with Löwdin's projections of the states", "program": "our DFT code", "known_error": "In our tests on 61 crystals, our DFT code and VASP agreed within 0.05 eV on a centre and 1 point on a share nine times in ten, but another choice of orbitals often changes a share by 10 to 60% of itself, and typically moves a centre by 0.1 eV, or by 0.3 for an early metal's d and 0.7 for a metal's p."}, "notes": ["Our DFT code projects the states on free atoms' orbitals, made orthogonal by Löwdin's method, and our own script averages over energy, so counts and shares are approximate.", "A shell's centre is the mean energy of the middle 80% of its filled states, over all its element's atoms, and its marks are the means around their 10% and 90% points. Its count includes its share of the bonds, so a formally empty shell has one too.", "Energies are from the Fermi level, and states are counted down to −12 eV, or −17 for Ti 3d. A shell may have gaps between its marks, so its centre is a mean and needn't be a level. Weight in a distant band can pull a mark far out, and the centre too.", "Densities of states are of both spins, and are converged to about 5%, except beside narrow peaks and in dips. Those at the Fermi level are averaged over about 0.1 eV, so beside a steep edge they take in its tail.", "The rest of the states lies in shells that aren't named, such as most elements' outer s, or in no orbital, as between the atoms. Most metals' empty p shells aren't projected on, so their neighbours' counts and shares take in part of that weight.", "These states are calculated without spin–orbit coupling, which would split Au 5d and Ir 5d."], "caution": "The crystal's structure or ground state is in some doubt; see the notes after the results.", "structure": {"cell": {"a": 5.05}, "sites": [["Ti", "6f", 0.2467, 0, 0.5], ["Ir", "1a", 0, 0, 0], ["Au", "1b", 0.5, 0.5, 0.5]], "relaxed_in": "r²SCAN", "starting_structure": "a calculated one, made by putting other elements into a structure from the Materials Project or the Crystallography Open Database and relaxing it with the learned potential PET-OMat"}, "values": {"filled_shells": {"Ti 3d": {"electrons_per_atom": 3.0, "centre_eV": -1.38, "lower_mark_eV": -4.1, "upper_mark_eV": -0.3}, "Ir 5d": {"electrons_per_atom": 7.9, "centre_eV": -3.16, "lower_mark_eV": -3.8, "upper_mark_eV": -1.6}, "Au 5d": {"electrons_per_atom": 9.4, "centre_eV": -5.71, "lower_mark_eV": -5.9, "upper_mark_eV": -5.0}}, "states_at_the_fermi_level_per_eV_per_atom": 0.73, "mean_states_per_eV_per_atom_in_ranges_from_the_fermi_level": {"−1.5 to 0 eV": 1.29, "−0.3 to 0 eV": 0.8, "0 to 0.3 eV": 0.8, "0 to 1.5 eV": 1.06}, "shares_at_the_fermi_level_percent": {"Ti 3d": 79, "Ir 5d": 4, "Au 5d": 1, "the rest": 15}, "states_at_the_fermi_level_per_eV_per_atom_of_its_element": {"Ti 3d": 0.77, "Ir 5d": 0.25, "Au 5d": 0.086}}, "ground_state": {"method": "r²SCAN", "program": "our DFT code", "energy_above_hull_meV_per_atom": 3, "magnetic_order": "ferrimagnetic", "kind_of_order_is_decided_in_this_method": false}, "notes_on_the_results": {"notes": ["Within 1.5 eV of the Fermi level the density of states, per eV and atom and averaged over about 0.1 eV, is highest (1.88) at −0.90 eV. It stays above half of that from −1.28 to −0.28 eV. Within 1.5 eV of the Fermi level it is lowest (0.51) at the lower end of that range.", "The remaining notes are on the crystal's structure and ground state.", "The magnetic order is undecided, since the lowest states are too close to rank with confidence. DFT often gives a metal weak moments that the real one lacks, so this one's may not be real."]}, "run_times": {"this_property": ["Our DFT code, r²SCAN single point with density of states (8 atoms, 7×7×7 k-mesh, 13×13×13 k-mesh for the density of states, spin-polarised): 48 s on 16 vCPUs (AMD EPYC)."]}}